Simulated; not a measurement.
{"formula": "GaAs", "space_group": "Pa-3", "property": "a calculation that gave no result", "of": {"calculation": "the study of a defect", "settings": {"put": "vacancy", "on": "As", "light": true}}, "method": {"name": "the study of a defect, for the crystal as relaxed in r²SCAN", "program": "dft"}, "caution": "The crystal's structure or ground state is in some doubt; see the notes after the results.", "structure": {"cell": {"a": 6.961}, "sites": [["Ga", "8c", 0.1573, 0.1573, 0.1573], ["As", "8c", 0.3574, 0.3574, 0.3574]], "relaxed_in": "r²SCAN", "starting_structure": "a calculated one from the Open Quantum Materials Database"}, "ground_state": {"method": "r²SCAN", "program": "dft", "energy_above_hull_meV_per_atom": 164, "magnetic_order": "none"}, "notes_on_the_results": {"notes": ["The crystal has no gap in HSE06, so its defects have no levels.", "The remaining notes are on the crystal's structure and ground state.", "The crystal lies 164 meV per atom above another structure of this formula, a measured one (COD 9008845) in space group F-43m.", "The ground state's bands, in r²SCAN, touch or overlap only slightly, and that functional can close a real gap."]}, "run_times": {"this_calculation": ["r²SCAN single point (16 atoms, 32 k-points): 11 s on 4 vCPUs (AMD EPYC).", "HSE06 single point with band energies (16 atoms, 54 k-points, bands at 1 k-point): 70 s on 16 vCPUs (AMD EPYC).", "Together these used 19 vCPU-minutes."]}}